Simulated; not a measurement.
{"formula": "Li2AgRuCl8", "space_group": "P2/m", "property": "relaxed structure and formation energy", "method": {"name": "r²SCAN", "program": "dft", "known_error": "On oxides and halides in our tests, it missed measured formation enthalpies by 0.07 eV per atom and volumes by 1% on average. Its competing phases and elements may have used any of our builds. Put on one zero, their energies agreed within 0.13 meV per atom in nine of ten, but about one magnetic run in fifty ended in another state."}, "notes": ["The hull is built from a list of measured and predicted phases of these elements, in the same method. Most of those were relaxed by a learned potential and then loosely by DFT, which in a few left the potential's cell as it was.", "In our tests the cohesive energies of 22 transition metals missed by 0.4 eV per atom on average, and a compound carries its elements' errors in proportion.", "A label such as Cl1 counts that element's sites, in the structure's order.", "The formation energy is relative to bcc Li, fcc Ag, hcp Ru and Cl₂ molecules.", "Our list of phases has no other structure of this formula, so none was compared.", "Its gap is called direct or indirect in the zone of the magnetic cell, which is twice as large as the crystal's primitive cell and folds its bands.", "The calculation leaves out spin–orbit coupling, which is strong on Ru, and can change or remove the moments, and with them the order and any gap.", "r²SCAN can choose the wrong magnetic order, or give one to a crystal that really has none."], "caution": "Some of these results are doubtful; see the notes after them.", "values": {"formation_energy_eV_per_atom": -1.107, "energy_above_hull_meV_per_atom": 29, "cohesive_energy_eV_per_atom": 3.0, "band_gap_eV": 0.19, "gap_is_direct": false, "least_direct_gap_eV": 0.28, "density_g_per_cm3": 3.19, "volume_Å3_per_atom": 21.97, "magnetic_order": "antiferromagnetic", "kind_of_order_is_decided_in_this_method": true, "net_moment_μB_per_formula_unit": 0.0, "dimensions_of_bonding": 3, "is_polar": false, "nearest_neighbours_Å": {"Ru–Cl": 2.32, "Ag–Cl": 2.43, "Li–Cl": 2.43}, "neighbours": {"Li": "6 Cl (2 at 2.43, 2 at 2.61 and 2 at 2.72 Å) [LiCl₆ octahedron, uneven bonds, angles 79 to 101°]", "Ag": "6 Cl (2 at 2.43 and 4 at 2.73 Å, the nearest two 180° apart) [AgCl₆ octahedron, uneven bonds, angles 73 to 107°]", "Ru": "6 Cl (2 at 2.32 and 4 at 2.33 Å) [RuCl₆ octahedron]", "Cl1": "2 Li at 2.43 Å and 1 Ag at 2.43 Å", "Cl2": "1 Ru at 2.32 Å and 2 Li at 2.61 Å", "Cl3": "1 Ru at 2.33 Å, 1 Li at 2.72 Å and 1 Ag at 2.73 Å"}, "shortest_distances_of_other_pairs_Å": {"Li–Li": 3.74, "Ag–Ru": 3.88}, "lowest_mixture_of_other_formulas": [{"formula": "Li2RuCl6", "space_group": "P-31c", "share_of_atoms": 0.75, "formation_energy_eV_per_atom": -1.337, "structure_is_by_analogy": true}, {"formula": "Ag3Cl5", "space_group": "C2/m", "share_of_atoms": 0.222, "formation_energy_eV_per_atom": -0.584, "structure_is_by_analogy": true}, {"formula": "Cl2", "space_group": "Cmce", "share_of_atoms": 0.028, "formation_energy_eV_per_atom": -0.108, "structure_is_from": "the Materials Project"}], "energy_above_that_mixture_meV_per_atom": 29}, "structure": {"cell": {"a": 5.713, "b": 7.755, "c": 5.97, "beta": 94.48}, "sites": [["Li", "2i", 0, 0.2412, 0], ["Ag", "1g", 0.5, 0, 0.5], ["Ru", "1h", 0.5, 0.5, 0.5], ["Cl", "2m", 0.2121, 0, 0.1783], ["Cl", "2n", 0.2385, 0.5, 0.1819], ["Cl", "4o", 0.2834, 0.2839, 0.6591]], "relaxed_in": "r²SCAN", "before_relaxation": {"source": "a calculated one from the Alexandria database", "space_group": "P-1", "cell": {"a": 6.146, "b": 6.346, "c": 7.789, "alpha": 83.93, "beta": 83.42, "gamma": 77.63}, "sites": [["Li", "2i", 0.4405, 0.4408, 0.2553], ["Ag", "1a", 0, 0, 0], ["Ru", "1b", 0, 0, 0.5], ["Cl", "2i", 0.1705, 0.1373, 0.7022], ["Cl", "2i", 0.2138, 0.1554, 0.2717], ["Cl", "2i", 0.2794, 0.6805, 0.5078], ["Cl", "2i", 0.2971, 0.6785, 0.0008]]}}, "notes_on_the_results": {"notes": ["DFT reaches this structure both by itself and after a learned potential has taken the relaxation's first steps. No distortion of lower symmetry was looked for, except any that an order of spins or orbitals brings, so the crystal may be unstable against one.", "The crystal's relaxation began in space group P-1 with 12 atoms in the primitive cell, and ended within 0.03 Å of the higher symmetry of space group P2/m.", "Through its 6 Cl, Li shares edges with 2 Li, and corners with 4 Ag and 4 Ru. Through its 6 Cl, Ag shares edges with 2 Ru, and corners with 8 Li. Through its 6 Cl, Ru shares edges with 2 Ag, and corners with 8 Li.", "Without a U, the gap in r²SCAN of a compound with moments on an open d shell can be several times too narrow."]}, "run_times": {"relaxation_and_ground_state": ["The learned potential PET-MAD, first guess at the structure, which DFT may not use (12 atoms): 17 s on 4 vCPUs (Intel Xeon).", "r²SCAN single point, 2 runs (12 atoms, spin-polarised): 12 s (36 k-points) and 33 s (32 k-points) on 4 vCPUs.", "r²SCAN single point, 33 runs: from 6 s (12 atoms, 120 k-points, spin-polarised, light settings) to 1.8 min (24 atoms, 54 k-points, spin-polarised, light settings) on 16 vCPUs, summing to 14 min.", "r²SCAN relaxation, 8 runs (spin-polarised): from 12 s (12 atoms, 60 k-points, 2 steps) to 75 s (24 atoms, 72 k-points, 12 steps) on 16 vCPUs, summing to 5.9 min.", "r²SCAN single point with band energies, 3 runs (24 atoms, 180 k-points, spin-polarised): from 40 s (bands at 34 k-points) to 1.7 min (bands at 143 k-points) on 16 vCPUs, summing to 3.7 min.", "Together these used 6.5 vCPU-hours."]}}